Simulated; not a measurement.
{"formula": "Tl2Nb3Br9", "space_group": "C2/m", "property": "lattice thermal conductivity", "of": {"temperature_K": 300}, "method": {"name": "the phonons' Boltzmann equation with three-phonon, four-phonon and isotope scattering, and wave-like tunnelling between branches, on forces from r²SCAN+rVV10", "program": "The DFT code, phono3py 4.13 and FourPhonon 1.3, with our own scripts for the force constants", "known_error": "In our test of r²SCAN near 300 K on 44 crystals that are bonded in three dimensions, it lay typically 13% above single crystals' measured values and 50% above polycrystals', and one in ten was off by a factor of 2."}, "notes": ["The conductivity is a mean over directions, for the perfect lattice as it is at 0 K, whether or not that survives to this temperature.", "The force constants were fitted to the forces in 70 randomly displaced supercells, with Born charges found by perturbation theory with r²SCAN.", "The strongest bonds set the cubic forces' share, which says little of a loosely held atom.", "The carriers' medians are weighted by the heat that each mode carries, and that of the free path needn't be the product of the other two. These medians follow whichever modes still carry the heat, so more scattering can raise them.", "Branches are counted from the lowest at each wavevector.", "The phonons' mesh has 210 wavevectors, and a listed mode's share of the heat is that of all its equivalent wavevectors together. The modes nearest Γ also stand for the longer waves that the mesh misses, so their shares, and those of the lowest frequencies, depend on the mesh.", "Tunnelling between branches is in the conductivity, and is left out of the shares of the heat and of the medians.", "An element's sites are numbered in the order in which the structure lists them.", "Wavevectors q are in the reciprocal axes of the conventional cell.", "The vibrations are calculated without spin–orbit coupling, which can shift them with such heavy atoms."], "caution": "The crystal's structure or ground state is in some doubt; see the notes after the results.", "values": {"conductivity_W_per_m_K": 0.39, "conductivity_by_axis_W_per_m_K": {"a": 0.46, "b": 0.33, "c": 0.4}, "principal_conductivities_W_per_m_K": [0.33, 0.39, 0.46], "isotopically_pure_conductivity_W_per_m_K": 0.39, "conductivity_in_100_nm_grains_W_per_m_K": 0.33, "conductivity_by_axis_within_one_100_nm_grain_W_per_m_K": {"a": 0.4, "b": 0.28, "c": 0.34}, "frequency_below_which_heat_is_carried_in_100_nm_grains_cm-1": {"50%": 17, "90%": 46}, "percent_of_heat_by_the_lowest_three_branches_in_100_nm_grains": 73, "lattice_thermal_diffusivity_mm2_per_s": 0.28, "isochoric_heat_capacity_MJ_per_m3_K": 1.39, "heat_carriers": {"median_free_path_nm": 17, "median_speed_km_per_s": 1.2, "median_lifetime_ps": 13, "percent_of_heat_capacity_that_carries_half_the_heat": 0.5}, "frequency_below_which_heat_is_carried_cm-1": {"50%": 16, "90%": 40}, "percent_of_heat_by_frequency_cm-1": {"0 to 10": 16, "10 to 20": 52, "20 to 30": 17, "30 to 40": 4, "40 to 50": 3, "50 to 60": 1, "60 to 70": 0, "70 to 80": 0, "80 to 90": 0, "90 to 100": 1, "over 100": 5}, "percent_of_heat_by_branch": {"1": 28, "2": 28, "3": 22, "4": 4, "5": 3, "6": 2, "7 to 84": 14}, "modes_that_carry_the_most_heat": [{"branch": 1, "at": "q = (0, 1/3, 1/7)", "equivalent_wavevectors": 4, "frequency_cm-1": 11, "speed_km_per_s": 1.6, "lifetime_ps": 30, "percent_of_heat": 4.2}, {"branch": 3, "at": "q = (0, 0, 1/7)", "equivalent_wavevectors": 2, "frequency_cm-1": 14, "speed_km_per_s": 2.5, "lifetime_ps": 22, "percent_of_heat": 3.4}, {"branch": 2, "at": "q = (1/5, 1/3, 0)", "equivalent_wavevectors": 4, "frequency_cm-1": 13, "speed_km_per_s": 1.6, "lifetime_ps": 22, "percent_of_heat": 2.9}, {"branch": 3, "at": "q = (0, 1/3, 0)", "equivalent_wavevectors": 2, "frequency_cm-1": 14, "speed_km_per_s": 1.9, "lifetime_ps": 23, "percent_of_heat": 2.9}, {"branch": 3, "at": "q = (1/5, 0, 0)", "equivalent_wavevectors": 2, "frequency_cm-1": 16, "speed_km_per_s": 2.2, "lifetime_ps": 19, "percent_of_heat": 2.7}, {"branch": 2, "at": "q = (0, 0, 1/7)", "equivalent_wavevectors": 2, "frequency_cm-1": 6, "speed_km_per_s": 1.0, "lifetime_ps": 110, "percent_of_heat": 2.6}, {"branch": 2, "at": "q = (0, 1/3, 0)", "equivalent_wavevectors": 2, "frequency_cm-1": 11, "speed_km_per_s": 1.4, "lifetime_ps": 34, "percent_of_heat": 2.3}, {"branch": 3, "at": "q = (1/5, 0, −1/7)", "equivalent_wavevectors": 2, "frequency_cm-1": 14, "speed_km_per_s": 2.1, "lifetime_ps": 18, "percent_of_heat": 2.3}], "heat_capacity_weighted_anharmonic_linewidth_percent_of_frequency": 3.0, "cubic_forces_at_classical_thermal_displacements_percent_of_harmonic": 17, "four_phonon_percent_of_heat_carrying_phonons_scattering": 13, "tunnelling_percent_of_conductivity": 24}, "structure": {"cell": {"a": 11.175, "b": 16.192, "c": 10, "beta": 117.56}, "sites": [["Tl", "8j", 0.097, 0.1541, 0.3353], ["Nb", "4i", 0.3978, 0, 0.1311], ["Nb", "8j", 0.1304, 0.4092, 0.1392], ["Br", "4g", 0, 0.2767, 0], ["Br", "4i", 0.1752, 0, 0.6578], ["Br", "4i", 0.258, 0, 0.3016], ["Br", "8j", 0.0356, 0.3881, 0.3299], ["Br", "8j", 0.1936, 0.2161, 0.6736], ["Br", "8j", 0.2167, 0.1126, 0.9906]], "relaxed_in": "r²SCAN+rVV10", "starting_structure": "a measured one from the Crystallography Open Database"}, "ground_state": {"method": "r²SCAN+rVV10", "program": "dft", "energy_above_hull_meV_per_atom": 0, "magnetic_order": "none"}, "notes_on_the_results": {"notes": ["The direction of the lowest principal value lies along b.", "The conductivity would be 13% higher without four-phonon scattering, and unchanged in the relaxation-time approximation.", "Our own correction for the longest sound waves, which phono3py's mesh samples poorly, gives 14% of the conductivity.", "The grains' walls are taken to scatter every phonon. The conductivity in grains includes 0.09 W/(m K) of tunnelling, which was calculated again with the walls' scattering added to the modes' widths. The values by axis within one grain include tunnelling.", "Tunnelling isn't calculated again for the mean values without four-phonon scattering and with one isotope of each element, but is held at 0.09 W/(m K).", "By the fitted force constants, the lowest optical mode at Γ is 25 cm⁻¹, with 68% of its kinetic energy on Tl and 30% on Br (13% on Br5); and the lowest mode of the waves that double the cell, at q = (0, 0, 1/2), is 13 cm⁻¹, moving the atoms mostly along b, with 51% of its kinetic energy on Br (13% on Br6 and 11% on Br5), 28% on Tl and 21% on Nb (14% on Nb2). Under 40 cm⁻¹ the fit can be off by tens of cm⁻¹, and can hide a weak instability. A mode can be low because its atoms are heavy, so these shares needn't show which atom is held most loosely.", "A separate calculation of its harmonic spectrum, by frozen waves, found no imaginary mode at its own wavevectors.", "The remaining notes are on the crystal's structure and ground state.", "At its size, the gap in r²SCAN+rVV10 is typically 20 to 40% too narrow, by our tests, and can be under half the real one."]}, "run_times": {"this_property": ["Drawing of randomly displaced supercells: 2 s on 4 vCPUs (AMD EPYC).", "r²SCAN+rVV10 single point, 74 runs: from 9 s (140 atoms, 1 k-point) to 2.2 min (140 atoms, 2×2×2 k-mesh) on 16 vCPUs, summing to 45 min.", "r²SCAN DFPT permittivity and Born charges with their ground state (28 atoms, 36 k-points, further k-points of its own for the field's response): 2.0 min on 16 vCPUs (Intel Xeon).", "phono3py and FourPhonon, phonon Boltzmann transport with three-phonon scattering and randomly sampled four-phonon processes, after a fit of force constants to given forces (28 atoms, 210 three-phonon q-points): 13 min on 16 vCPUs (AMD EPYC).", "Together these used 16 vCPU-hours."]}}